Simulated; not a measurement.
{"formula": "ZnV4S8", "space_group": "F-43m", "property": "orbital make-up of the electronic states", "method": {"name": "r²SCAN, with Löwdin's projections of the states", "program": "our DFT code", "known_error": "In our tests on 61 crystals, our DFT code and VASP agreed within 0.05 eV on a centre and 1 point on a share nine times in ten, but another choice of orbitals often changes a share by 10 to 60% of itself, and typically moves a centre by 0.1 eV, or by 0.3 for an early metal's d and 0.7 for a metal's p."}, "notes": ["Our DFT code projects the states on free atoms' orbitals, made orthogonal by Löwdin's method, and our own script averages over energy, so counts and shares are approximate.", "A shell's centre is the mean energy of the middle 80% of its filled states, over all its element's atoms, and its marks are the means around their 10% and 90% points. Its count includes its share of the bonds, so a formally empty shell has one too.", "In our tests against measurement (in arXiv:1505.05245 and arXiv:2007.11150), r²SCAN put the d states of Zn and Cd 1.6 to 3.2 eV too high.", "Energies are from the valence-band top, and states are counted down to −17 eV. A shell may have gaps between its marks, so its centre is a mean and needn't be a level. Weight in a distant band can pull a mark far out, and the centre too.", "The shares of the highest filled and the lowest empty state are means over any states that are degenerate with them. Those within 0.3 eV can differ, since a flatter band nearby can outweigh that state.", "The rest of the states lies in shells that aren't named, such as most elements' outer s, or in no orbital, as between the atoms. Most metals' empty p shells aren't projected on, so their neighbours' counts and shares take in part of that weight.", "The remaining notes are on the crystal's structure and ground state.", "r²SCAN can choose the wrong magnetic order, or give one to a crystal that really has none."], "caution": "The crystal's structure or ground state is in some doubt; see the notes after the results.", "structure": {"cell": {"a": 9.764}, "sites": [["Zn", "4a", 0, 0, 0], ["V", "16e", 0.3889, 0.3889, 0.3889], ["S", "16e", 0.1358, 0.1358, 0.1358], ["S", "16e", 0.6258, 0.6258, 0.6258]], "relaxed_in": "r²SCAN", "starting_structure": "a calculated one from the Alexandria database"}, "values": {"filled_shells": {"Zn 3d": {"electrons_per_atom": 10.0, "centre_eV": -6.47, "lower_mark_eV": -6.7, "upper_mark_eV": -5.5}, "V 3d": {"electrons_per_atom": 3.7, "centre_eV": -2.19, "lower_mark_eV": -5.9, "upper_mark_eV": -0.3}, "S 3p": {"electrons_per_atom": 4.6, "centre_eV": -3.03, "lower_mark_eV": -5.1, "upper_mark_eV": -1.1}}, "shares_within_0.3_eV_of_the_valence_band_top_percent": {"V 3d": 65, "S 3p": 31, "Zn 3d": 1, "the rest": 3}, "shares_within_0.3_eV_of_the_conduction_band_bottom_percent": {"V 3d": 85, "S 3p": 13, "the rest": 2}, "shares_of_the_highest_filled_state_percent": {"V 3d": 64, "S 3p": 34, "the rest": 1}, "shares_of_the_lowest_empty_state_percent": {"V 3d": 92, "S 3p": 1, "the rest": 7}, "other_spins_edge_below_the_valence_band_top_eV": 0.05, "other_spins_edge_above_the_conduction_band_bottom_eV": 0.19, "top_and_bottom_have_opposite_spins": true}, "ground_state": {"method": "r²SCAN", "program": "our DFT code", "energy_above_hull_meV_per_atom": 0, "magnetic_order": "ferromagnetic"}, "notes_on_the_results": {"notes": ["The remaining notes are on the crystal's structure and ground state.", "Without a U, the gap in r²SCAN of a compound with moments on an open d shell can be several times too narrow."]}, "run_times": {"this_property": ["Our DFT code, r²SCAN single point with density of states (13 atoms, 5×5×5 k-mesh, 10×10×10 k-mesh for the density of states, spin-polarised): 25 s on 16 vCPUs (AMD EPYC)."]}}